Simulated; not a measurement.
{"formula": "CaAuSi", "space_group": "P-6m2", "property": "optical response and colour of a metal", "method": {"name": "r²SCAN", "program": "dft", "known_error": "In our tests on 21 metals, its reflectance near 633 nm missed the measured one by 4 percentage points in the median, but by 19 to 28 in copper, TiN and AuAl₂, and in an earlier test by 38 in VN."}, "notes": ["The spectrum is that of independent particles, without local fields or spin–orbit coupling. The free electrons' damping isn't calculated, but taken as 0.1 eV. The transitions between bands are smeared by 0.1 eV, and their lifetimes, which would smooth peaks and dips, are left out.", "A reflectance is a flat surface's at normal incidence, and the colour is that of its mirror reflection in daylight. They and ε are means over polarisations. The film is free-standing and has that mean ε, and the sunlight is AM1.5G. The sphere is far smaller than the wavelength, and a value for a range is a mean over photon energy. The dip is the lowest clear local minimum from 390 to 750 nm, and its place is only rough.", "r²SCAN puts the filled d bands of Au too high, so any transitions from them begin too low, in a true metal by some tenths of an eV.", "The lowest plasmon is taken as the first energy at which ε₁ rises through zero with an ε₂ under 2, or under 5 if that zero is sharp. The strongest peak of energy loss can lie far higher."], "structure": {"cell": {"a": 4.249, "c": 4.189}, "sites": [["Ca", "1a", 0, 0, 0], ["Au", "1d", "1/3", "2/3", 0.5], ["Si", "1f", "2/3", "1/3", 0.5]], "relaxed_in": "r²SCAN", "starting_structure": "a calculated one from the Materials Project"}, "values": {"unscreened_plasma_energy_of_free_electrons_eV": 5.44, "least_unscreened_plasma_energy_over_polarisations_eV": 4.52, "polarisation_of_plasmon_and_onset": "across c", "lowest_plasmon_eV": 3.38, "interband_onset_eV": null, "width_of_clear_window_above_plasmon_eV": 0.0, "reflectance_percent": {"450 nm": 53, "550 nm": 47, "633 nm": 52, "650 nm": 53}, "permittivity_at_633_nm": {"ε1": -5.8, "ε2": 8.2}, "dip_in_reflectance": {"wavelength_nm": 570, "reflectance_percent": 47}, "interband_ε2": {"0.5 eV": 0.57, "0.75 eV": 0.73, "1 eV": 10, "1.25 eV": 25, "1.5 eV": 23, "2 eV": 7.7, "3 eV": 3.1, "5 eV": 7.9}, "plasmonic_quality_−ε1/ε2_at_633_nm": 0.71, "colour_CIELAB": {"L*": 75, "a*": 2, "b*": -4, "C*": 5}, "sunlight_absorbed_by_an_opaque_piece_percent": 42, "daylight_through_a_10_nm_film_percent": 41, "width_of_hyperbolic_range_eV": 0.28, "absorption_of_a_small_sphere_in_water_um2_per_um3": {"400 to 700 nm": 26, "700 to 1350 nm": 11}, "mean_interband_ε2_from_800_to_2500_nm": 12}, "ground_state": {"method": "r²SCAN", "program": "dft", "energy_above_hull_meV_per_atom": 30, "magnetic_order": "none"}, "notes_on_the_results": {"notes": ["The free electrons' plasma energy is 5.44 eV (5.8 across c and 4.5 along c). The plasmon is given for light polarised across c, where the crystal conducts best. That polarisation's ε₁ first rises through zero at 0.94 eV, but with an ε₂ of 13 that is too damped to count as a plasmon. The lowest zero that is sharp, or has little loss, is the plasmon at 3.38 eV. By axis, the lowest plasmons are: 3.38 eV (a zero at 0.94 eV is too damped) across c and 1.54 eV along c.", "Up to 8 eV, the mean ε₂ of the transitions between bands has local peaks of 26 at 1.4 eV, 11 at 2.4 eV and 9.3 at 4.3 eV. For light polarised across c, the ε₂ of the transitions between bands is already over 1 at 0.3 eV, the lowest energy that is looked at, so no onset is given. But it falls under 1 higher up. Counting only energies below 5 eV, it stays there longest from 0.34 eV, and that stretch ends at 0.76 eV. It is over 1 at the plasmon, so no clear window, in which it would stay under 1, opens there.", "At 633 nm, by axis, ε is −11 + 11i across c and 4.8 + 2.3i along c. Depending on the polarisation, it reflects 69% across c and 17% along c, a contrast of 53 points by the unrounded values.", "Between 0.5 and 5 eV, a small sphere of it in water absorbs with its most prominent peak at 3.14 eV, where its cross-section for each volume is 92 μm² per μm³ and ε is −3.0 + 2.5i for the polarisation that absorbs most. The sphere's plasmon needs ε₁ near −3.5 and a small ε₂.", "From 2.92 eV to 3.20 eV the crystal is hyperbolic: ε₁ is negative for one polarisation and positive for another, and in both larger in size than ε₂. The loss matters least at 3.10 eV, where ε is −3.5 + 2.6i across c and 4.1 + 3.2i along c. Its lower end is set by the positive ε₁, and just beyond it ε is 3.5 + 3.6i along c. Its upper end is set by the negative ε₁, and just beyond it ε is −2.2 + 2.2i across c.", "The remaining notes are on the crystal's structure and ground state.", "The crystal lies 30 meV per atom above another structure of this formula, one from OQMD in space group Imm2."]}, "run_times": {"this_property": ["r²SCAN single point with independent-particle optics (3 atoms, 1,100 k-points, 42 bands, k·p interpolation between the k-points): 28 s on 4 vCPUs (AMD EPYC)."]}}